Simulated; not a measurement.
{"guest": "H", "face": "Ni(111)", "about": "H in place of Ni, from the face inwards. That bears on whether it gathers at the face of a growing film of Ni, or is buried in it.", "method": "Plane-wave PAW DFT in VASP 6.6.1, with its usual datasets at 450 eV. rev-vdW-DF2 made the structures, from the proposals of the learned potential PET-MAD. RPBE, BEEF-vdW and r²SCAN+rVV10 are single points on those, with all lengths scaled to each one's own lattice. The face is an ideal one, in a small cell with no other defect, and energies are electronic unless they say otherwise. The slab is Ni54, 10.1 Å thick with its lowest 18 atoms held, in a cell of 0.48 nm² by 23.6 Å. Its k-mesh is 3×3 for structures and 5×5 for energies, which are extrapolated from a Gaussian smearing of 0.2 eV, and have a dipole correction. The slab is a ferromagnet in every run, and rev-vdW-DF2's nonlocal term has its form for spin. Against rev-vdW-DF2's, lengths are +1.8% in RPBE, +1.2% in BEEF-vdW, -0.6% in r²SCAN+rVV10. The guest is counted from ½ H2, in the gas, and the atom that it replaces from ferromagnetic solid Ni.", "search": "One Ni atom was replaced in each of 3 of its planes. At each site, PET-MAD relaxed 32 starts up to 1.5 Å off the site, and DFT the lowest one or two that stayed within 2.4 Å of it and left the other atoms on theirs. Any structure in which whole planes of the film had slid was set aside, even if lower, since these values are for the unfaulted film. The guest may be lower between the atoms, on top of the face, or where a neighbour has filled the site, none of which is sought here, and nor is any barrier.", "known_errors": ["Our check against measurements, mostly quoted ones, had only lone atoms in pure metals, with no halogen and only two on a lattice site. It added the interstitials' zero-point energies. For the deepest H's energy against the enthalpy of solution in the bulk, in 14 cases (H), rev-vdW-DF2 was off by a mean 0.11 eV (24% of their mean size), and by 21% in the changes between them, which met our mark. The first figure is 42% in RPBE, 52% in BEEF-vdW and 23% in r²SCAN+rVV10. For the face's state against the deepest, beside the enthalpy of segregation, in 15 cases (C, S, Si and H), rev-vdW-DF2 was off by a mean 0.29 eV (23% of their mean size), and by 56% in the changes between them, which missed our mark. The first figure is 25% in RPBE, 25% in BEEF-vdW and 30% in r²SCAN+rVV10. Those on a lattice site were off by 0.70 eV (50%) and 0.75 eV (79%), against measurements that we had marked beforehand as weak.", "In random samples, the differences between a case's states and tops moved by a mean 0.01 eV (1% of their mean size) and at most 0.10 eV, in 174 cases, with two more k-points each way in rev-vdW-DF2. Lone atoms' formation energies then moved by a mean 0.01 eV (1% of their mean size) and at most 0.14 eV, in 171 cases. The Bader charges' grid wasn't tested.", "Our DFT code, a second code with its own datasets, differed on the energies between states and tops by a mean 0.02 eV (1% of their mean size) and at most 0.14 eV, in 122 cases, and in r²SCAN+rVV10 by a mean 0.02 eV (1% of their mean size) and at most 0.15 eV, in 122 cases. It didn't repeat the formation energies.", "On lattice sites, a larger slab moved those differences in rev-vdW-DF2 by a mean 0.11 eV (13% of their mean size) and at most 0.53 eV, in 18 cases, and the formation energies by a mean 0.09 eV (5% of their mean size) and at most 0.59 eV, in 20 cases.", "Between the atoms, a larger slab moved those differences in rev-vdW-DF2 by a mean 0.08 eV (4% of their mean size) and at most 0.37 eV, in 9 cases, and the formation energies by a mean 0.05 eV (4% of their mean size) and at most 0.20 eV, in 9 cases.", "With three times the starts, on the same potential, 1 of 119 states and 1 of 15 tops were new or over 0.05 eV lower."], "sites": [{"site_under_the_outermost_atoms_Å": 0.0, "the_guest_lies": "at the side of the vacancy, whose own cost these energies include", "formation_energy_eV": {"rev-vdW-DF2": 0.67, "RPBE": 0.76, "BEEF-vdW": 0.76, "r²SCAN+rVV10": 0.76, "range": "0.09 eV, 12% of their mean size", "signs": "agree"}, "energy_over_that_at_4.0_Å_eV": {"rev-vdW-DF2": -0.73, "RPBE": -0.66, "BEEF-vdW": -0.77, "r²SCAN+rVV10": -0.73, "range": "0.11 eV, 15% of their mean size", "signs": "agree"}, "in_rev-vdW-DF2": {"move_off_the_site_Å": 2.04, "height_over_the_clean_face's_outermost_atoms_Å": 0.99, "nearest_neighbours_Å": {"Ni": [1.62, 1.62]}, "bader_charge_e": -0.2, "largest_move_of_a_film_atom_Å": 0.04, "change_of_the_cell's_moment_μB": -0.9, "it_and_its_neighbours_Å": "H 0.00 0.00 0.99; Ni -0.30 -1.25 0.01; Ni 0.93 0.89 0.01"}}, {"site_under_the_outermost_atoms_Å": 2.0, "the_guest_lies": "at the side of the vacancy, whose own cost these energies include", "formation_energy_eV": {"rev-vdW-DF2": 1.19, "RPBE": 1.22, "BEEF-vdW": 1.33, "r²SCAN+rVV10": 1.17, "range": "0.16 eV, 13% of their mean size", "signs": "agree"}, "energy_over_that_at_4.0_Å_eV": {"rev-vdW-DF2": -0.21, "RPBE": -0.2, "BEEF-vdW": -0.2, "r²SCAN+rVV10": -0.32, "range": "0.12 eV, 52% of their mean size", "signs": "agree"}, "in_rev-vdW-DF2": {"move_off_the_site_Å": 1.15, "height_over_the_clean_face's_outermost_atoms_Å": -0.84, "nearest_neighbours_Å": {"Ni": [1.65, 1.65, 1.65]}, "bader_charge_e": -0.14, "largest_move_of_a_film_atom_Å": 0.04, "change_of_the_cell's_moment_μB": -1.0, "it_and_its_neighbours_Å": "H 0.00 0.00 -0.84; Ni -1.24 -0.72 -0.03; Ni 0.00 1.44 -0.03; Ni 1.24 -0.72 -0.03"}}, {"site_under_the_outermost_atoms_Å": 4.0, "the_guest_lies": "at the side of the vacancy, whose own cost these energies include", "formation_energy_eV": {"rev-vdW-DF2": 1.4, "RPBE": 1.41, "BEEF-vdW": 1.53, "r²SCAN+rVV10": 1.48, "range": "0.13 eV, 9% of their mean size", "signs": "agree"}, "in_rev-vdW-DF2": {"move_off_the_site_Å": 1.49, "height_over_the_clean_face's_outermost_atoms_Å": -4.86, "nearest_neighbours_Å": {"Ni": [1.76, 1.76, 1.77, 1.77, 2.01]}, "bader_charge_e": -0.14, "largest_move_of_a_film_atom_Å": 0.05, "change_of_the_cell's_moment_μB": -1.0, "it_and_its_neighbours_Å": "H 0.00 0.00 -4.86; Ni 0.17 -1.52 -4.00; Ni 1.40 0.62 -4.00; Ni -1.08 -0.80 -6.01; Ni 0.16 1.34 -6.01; Ni 1.41 -0.82 -6.03"}}], "doubts": ["Some of these results are doubtful; see the notes after them."], "notes_on_the_results": {"doubts": ["The state at 0.0 Å isn't the lowest that was found. A structure with the guest over 2.4 Å from the site lies 0.13 eV lower, in rev-vdW-DF2 on the structures' mesh, and such structures weren't sought for themselves."]}, "run_times": ["rev-vdW-DF2 single points on a crystal at several volumes in VASP (1 atoms): 356 s on 16 vCPUs (AMD EPYC).", "RPBE single points on a crystal at several volumes in VASP (1 atoms): 41 s on 16 vCPUs (AMD EPYC).", "BEEF-vdW single points on a crystal at several volumes in VASP (1 atoms): 380 s on 16 vCPUs (AMD EPYC).", "r²SCAN+rVV10 single points on a crystal at several volumes in VASP (1 atoms): 106 s on 16 vCPUs (AMD EPYC).", "a search with the learned potential PET-MAD, 4 runs (54 atoms): 39 to 67 s each on 16 vCPUs (AMD EPYC, Intel Xeon).", "rev-vdW-DF2 relaxation of a slab in VASP, with the learned potential PET-MAD choosing the steps, 8 runs (54 atoms): 1,095 to 2,396 s each on 16 vCPUs (AMD EPYC, Intel Xeon).", "rev-vdW-DF2 single point on a slab in VASP, with Bader's charges by critic2, 5 runs (54 atoms): 1,714 to 5,040 s each on 16 vCPUs (AMD EPYC, Intel Xeon).", "RPBE, BEEF-vdW and r²SCAN+rVV10 single points on a slab in VASP, 4 runs (54 atoms): 6,206 to 14,018 s each on 16 vCPUs (AMD EPYC, Intel Xeon).", "rev-vdW-DF2 relaxation of a molecule, and its single points in four functionals, in VASP (2 atoms): 132 s on 16 vCPUs (AMD EPYC)."]}